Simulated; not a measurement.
{"formula": "SiC", "space_group": "F-43m", "property": "point defect", "of": {"defect": "interstitial B"}, "method": {"name": "DD-RSH-CAM supercell at one k-point, with the atoms relaxed from where r²SCAN left them after a search in PBEsol, and corrected for its size, with r²SCAN's changes of energy in a larger supercell of 144 atoms", "program": "VASP 6.6.1, with our DFT code for the band gap and the permittivities, and pydefect 0.10.1 for the correction", "known_error": "This sort of defect wasn't checked systematically, but donors' levels deeper than 0.1 eV were 0.4 eV from measured ones on average, and anion vacancies' 0.2 eV; those tests had no larger supercell and no relaxation in the hybrid. This method failed a later check on impurities of many sorts, though it would have passed without the cases in Ge. It missed 6 of 24 measured levels, and we allowed at most a fifth. With each missed one put at a band edge, it was off by 19% of the gap on average, and a guess of mid-gap by 28%. That leaves out 82 more, which it hadn't settled or hadn't been run for. Of the 17 in hosts other than Ge it missed 3, and was off by 14%, against that guess's 25%."}, "notes": ["Each charge's spin was chosen at a k-point that splits degenerate levels, and in PBEsol unless another came close there, so a higher one may be the true one. Only the nearest neighbours are listed, so longer bonds may be left out.", "The remaining notes are on the crystal's structure and ground state.", "The gap in r²SCAN is typically 20 to 30% too narrow, by our tests."], "caution": "Some of these results are doubtful; see the notes after them.", "values": {"host_band_gap_eV": 2.46, "stable_charges": [3, 2, 1, 0], "further_charges_may_be_stable": true, "transition_levels": [{"charges": "+3/+2", "above_valence_band_eV": 1.55, "below_conduction_band_eV": 0.91}, {"charges": "+2/+1", "above_valence_band_eV": 1.77, "below_conduction_band_eV": 0.69}, {"charges": "+1/0", "above_valence_band_eV": 2.41, "below_conduction_band_eV": 0.04, "kind": "shallow donor"}], "capture_of_a_carrier": {"charge_before": 2, "captures": "hole", "zero_phonon_line_eV": 1.55, "relaxation_energy_eV": 0.77, "mean_phonon_energy_meV": null, "huang_rhys_factor": null, "classical_barrier_to_nonradiative_capture_eV": null, "emission_peak_if_radiative_eV": 0.78, "emission_width_at_300_K_eV": null}}, "structure": {"cell": {"a": 4.356}, "sites": [["Si", "4a", 0, 0, 0], ["C", "4c", 0.25, 0.25, 0.25]], "relaxed_in": "r²SCAN", "starting_structure": "a measured one from the Crystallography Open Database"}, "ground_state": {"method": "r²SCAN", "program": "our DFT code", "energy_above_hull_meV_per_atom": 0, "magnetic_order": "none"}, "notes_on_the_results": {"notes": ["Charges from +3 to +1 were calculated, in a supercell of 72 atoms whose images lie 9.7 Å apart. There, at one mean-value k-point, away from Γ, VASP relaxed about 19 defect structures with PBEsol, and then, with r²SCAN, the best at each charge that the defect held. A relaxation stops, often at its first step in the second functional, once it is predicted to gain under 4 meV more in the first or 8 meV in the second, and that gain is counted. One that runs out of steps may have up to 50 meV left. The size correction (after Kumagai and Oba) uses a static permittivity of 9.8.", "VASP then relaxed the perfect cell and three of the defect's structures in DD-RSH-CAM, on the same lattice. The perfect cell's atoms hardly moved. The valence-band top is the perfect cell's highest level, moved by r²SCAN's step from its k-point to the true top, and the gap of 2.5 eV is DD-RSH-CAM's by our DFT code. DD-RSH-CAM's share of exact exchange falls from 100% at short range to 15% at long range, which is the inverse of the crystal's electronic permittivity, and is half way between at 0.3 Å.", "With r²SCAN, VASP also relaxed the states that are stable or nearly so in a larger supercell, of 144 atoms whose images lie 12.7 Å apart, and corrected them likewise. That changed their energies by −0.15 eV at +3, −0.06 eV at +2 and +0.03 eV at +1. DD-RSH-CAM wasn't run in that cell, and its energies at those charges are given the same changes.", "As the Fermi level rises through the gap, the defect's charge goes from +3 to +2, then +1, then 0. (+3/+2) lies 1.55 eV above the valence-band top and 0.91 eV below the conduction-band bottom. (+2/+1) lies 1.77 eV above the valence-band top and 0.69 eV below the conduction-band bottom. (+1/0) is shallow: no supercell had that charge, and a hydrogen-like model with a calculated band mass of 0.29 free-electron masses binds it by roughly 0.042 eV. No negative state was found to be stable in the gap.", "Counting from the valence-band top, the study from r²SCAN's energies, in HSE06's gap of 2.2 eV, has (+3/+2) at 1.39 eV; (+2/+1) at 1.70 eV; (+1/0) shallow, about 0.042 eV from the conduction-band bottom by a hydrogen-like model. That puts (+3/+2) 0.84 eV and (+2/+1) 0.53 eV below HSE06's conduction-band bottom.", "At a charge of +3, it has 4 C at 1.75 Å. At a charge of +2, with one unpaired electron and 58% of the atoms' spin on one B, it has 3 C at 1.65 Å. At a charge of +1, it has 3 C at 1.69 Å and 3 Si at 1.99 Å.", "The defect's own relaxation in DD-RSH-CAM gained 0.00 eV at +3, 0.01 eV at +2 and 0.00 eV at +1.", "At a charge of +2 the defect can capture a hole from the valence-band top, which frees 1.55 eV. The atoms then move, and give 0.77 eV to phonons, so the emission peaks at 0.78 eV. Of that relaxation, 0.10 eV is the correction for the cell's size, mostly for the ions' polarisation beyond it. The motion and its forces are only those within the cell. By the forces that set off that motion, the phonons' mean energy is 69 meV, and so the Huang–Rhys factor is 11. That makes the band 0.54 eV wide at half its height in the cold, and 0.58 eV at 300 K. The two states' parabolas cross 0.20 eV up, which is the classical barrier to capture without light. Any error in DD-RSH-CAM's gap passes into these energies. The final charge also has a metastable structure, and it wasn't tested whether the atoms would pass through that. If they do, the relaxation energy includes the further fall from it, and one pair of parabolas doesn't describe the move. So the phonons' energy, the Huang–Rhys factor, the width and the barrier are in doubt. This hybrid's light wasn't checked against measurement.", "No run was made at a charge of 0, so a deeper state there isn't ruled out. No run was made at a negative charge, since the search stops where PBEsol shows no level of the defect's own for more electrons, so such a state isn't ruled out. No search was made for a distortion that traps its electron on the host's atoms, and one so light is taken to stay free.", "A shallow level's depth isn't the hybrid's own, since the model takes its mass and permittivity from the study in r²SCAN. The charge +2 is stable by only 0.11 eV, which is within this method's error, so it may not be stable at all.", "The search started with this B in the crystal's open spaces, in a bond, and sharing a site with an atom of each element, though the outermost charges may have begun only in the open spaces. Where that left a charge with several likely forms, r²SCAN relaxed each, and chose among them. A lower form that none of the starts leads to isn't ruled out.", "The functionals r²SCAN, HSE06 and DD-RSH-CAM agree that this defect can turn positive (a donor level), and that it is stable at a charge of +3, +2, +1 and 0. A level counts here however deep it is, and needn't dope the crystal. Further charges may be stable in each. Of the levels that can be compared, (+2/+1) differs most: r²SCAN, HSE06 and DD-RSH-CAM put it 76%, 72% and 72% of the way up their gaps, and differ by 4% of the gap. These results aren't independent: each hybrid starts from r²SCAN's structures and spins and tries no other charge, and r²SCAN takes HSE06's band edges."]}, "run_times": {"this_property": ["Our DFT code, r²SCAN DFPT permittivity and Born charges with their ground state (2 atoms, 432 k-points, further k-points of its own for the field's response): 5 s on 4 vCPUs (Intel Xeon Platinum 8488C).", "Our DFT code, RPA@r²SCAN dielectric matrix at one q-point with its ground state (2 atoms, 16 k-points, 186 empty bands, 150 eV screening cutoff): 2 s on 4 vCPUs (Intel Xeon).", "Our DFT code, DD-RSH-CAM single point (2 atoms, 432 k-points): 3 s on 16 vCPUs (AMD EPYC).", "Our DFT code, DD-RSH-CAM's screened stand-in single point with band energies (2 atoms, 432 k-points, bands at 1 k-point): 5 s on 16 vCPUs (AMD EPYC).", "Our DFT code, r²SCAN single point (2 atoms, 432 k-points): 3 s on 4 vCPUs (AMD EPYC).", "Our DFT code, HSE06 single point with band energies (2 atoms, 432 k-points, bands at 1 k-point): 4 s on 16 vCPUs (AMD EPYC).", "Our DFT code, r²SCAN single point with band energies (2 atoms, 10×10×10 k-mesh, bands at 4 k-points): 3 s on 4 vCPUs (AMD EPYC).", "Our DFT code, r²SCAN DFPT Γ-point phonons, permittivity and Born charges with their ground state (2 atoms, 432 k-points, further k-points of its own for the field's response): 5 s on 4 vCPUs (AMD EPYC).", "pydefect, finite-size charge corrections, 32 runs: 2 to 4 s each on 4 vCPUs, summing to 84 s.", "Its runs, timed or not, include those on the perfect crystal, and the semilocal search for the defect's structures."]}}